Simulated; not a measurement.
{"fragment": "Ni(CH2CHCH)", "formula": "NiC3H4", "face": "Ni₂Al₃(10-11)", "about": "Part of a network of reactions for the thermal atomic layer deposition of Ni2Al3 on itself. The slab was cut from the crystal at rev-vdW-DF2's lattice (a = 4.023, c = 4.895 Å), and is 8.5 Å thick, with its lowest 56% of atoms held and Al outermost. In rev-vdW-DF2 it had the lowest surface energy of 27 endings of 9 low-index faces that aren't polar, each in its smallest cell, at chemical potentials midway between those of the film's equilibria with its two neighbouring solids. In rev-vdW-DF2's tests of this slab with Cl, CO and an adatom, a finer k-mesh than the energies' moved an energy of adsorption by up to 0.01 eV (0.9%), a wider cell (where the site was the same) by 0.01 eV (0.9%), and more held layers by 0.04 eV (2.9%), where the percentages are of those energies' mean size.", "method": "Plane-wave PAW DFT. rev-vdW-DF2 made the structures and vibrations, from starts that learned potentials proposed, and r²SCAN+rVV10, optB88-vdW and RPBE are single points on those structures. optB88-vdW is close kin to rev-vdW-DF2, so their agreement shows little, and RPBE has no dispersion, so it binds large fragments too weakly. A star marks what is adsorbed. Each fragment is alone in its cell on a clean face, where a film that grows is crowded and rough. Energies are electronic, with no zero-point energy unless they say so. The slab is Al60Ni30, with its lowest 50 atoms held, in a cell of 1.21 nm² by 25 Å, with a dipole correction. Its k-mesh is 2×2 shifted for structures and 3×3 for energies, which are extrapolated from a Gaussian smearing of 0.2 eV. Each energy had a search for lower electronic states. rev-vdW-DF2's also tested for a magnet, and the other methods have spin only where it found one. Free molecules and solids were relaxed in rev-vdW-DF2 too, in cells and meshes of their own, and each method has one cutoff for them and the slab. Atoms count as bonded within 1.22 times the sum of their covalent radii plus 0.1 Å, and hollows of different stacking aren't told apart. Wavenumbers are with the slab held still, so by the reduced mass the stretch of a bond to one of its atoms is too low, by up to about half where that atom is much the lighter.", "search": "The learned potential PET-MAD relaxed 112 starts, which were made by docking it at random sites. It then tried 64 changes to the lowest. Another learned potential relaxed 144 more starts. DFT relaxed 5 of the proposed structures.", "known_errors": ["Against 9 binding energies of H, O and small molecules on Ru, Rh and Ir, derived from measurements, the mean absolute error was 0.33 eV (29% of the mean size) in rev-vdW-DF2, 0.49 (43%) in r²SCAN+rVV10, 0.33 (29%) in optB88-vdW and 0.29 (25%) in RPBE. In rev-vdW-DF2, all of them were too strong. RPBE's error is mostly that of NH₃ and two alkanes, which it binds too weakly or not at all. In rev-vdW-DF2, 7 differences between them of over 0.2 eV (0.61 on average) were 25% off, and 100% had the right sign. So rev-vdW-DF2 missed our pass mark (0.2 eV and 25%, with differences under 50% off and 85% right in sign). Trends between faces are barely tested. No measured case had a halogen, a precursor or a large ligand, or was on Mo or a compound.", "In all 26 whole reactions that were checked against tabulated enthalpies (of metal halides, carbonyls and RuO₄), all four methods put the way from the gaseous precursor to the film too far uphill, by a mean 1.6 to 1.9 eV a molecule (47% to 57% of the mean size). Their spread doesn't show this error, and how it's shared among the steps is unknown.", "A random 75 early fragments were searched again, about three times as hard and from another seed. In rev-vdW-DF2 that found a state over 0.1 eV lower (3% of a mean formation energy) in 6 of them, by at most 0.8 eV. The larger ones among them had had about 50 to 65 starts on PET-MAD, where later ones have 112."], "formation_energy_eV": {"reaction": "Ni(solid) + 3 CH4(g) → Ni(CH2CHCH)* + 4 H2(g)", "rev-vdW-DF2": 1.96, "r²SCAN+rVV10": 2.38, "optB88-vdW": 1.81, "RPBE": 2.66, "range": "0.85 eV, 39% of their mean size (0.57 eV without RPBE)", "signs": "agree"}, "in_rev-vdW-DF2": {"bonded": "Ni to 4 Al; C to 1 Al (×2)", "bonds_to_the_slab_Å": {"Ni1–Al(s)": [2.29, 2.37, 2.42, 2.42], "C2–Al(s)": [2.12], "C6–Al(s)": [2.08]}, "own_bonds_Å": {"Ni1–C2": 1.99, "C2–H3": 1.1, "C2–C4": 1.38, "C4–H5": 1.1, "C4–C6": 1.47, "C6–H7": 1.1, "C6–H8": 1.1}, "bader_charge_e": -2.7, "bader_charges_e": {"Ni1": -1.43, "C2": -0.66, "H3": -0.01, "C4": -0.04, "H5": 0.01, "C6": -0.57, "H7": 0.0, "H8": -0.01}, "work_function_eV": {"clean": 3.87, "with_it": 3.99}, "largest_move_of_a_slab_atom_Å": 0.34, "poses_and_their_eV_above_it_on_the_structures_mesh": [["Ni to 4 Al; C to 1 Al (×2)", 0.0], ["Ni to 4 Al and 1 Ni; C to 1 Al (×2)", 0.05], ["Ni to 4 Al; C to 1 Al", 0.1], ["Ni to 4 Al; C to 1 Al (×2)", 0.18], ["Ni to 4 Al; C to 2 Al (×2); C to 1 Al", 0.24]], "structure_Å": "Ni1 0.00 0.00 1.46; C2 1.11 1.46 2.24; H3 2.00 0.96 2.66; C4 1.00 2.78 2.64; H5 1.80 3.17 3.28; C6 0.01 3.78 2.23; H7 0.03 4.67 2.88; H8 -1.01 3.37 2.20; Al(s) -1.67 0.82 -0.01; Al(s) 1.56 -1.13 -0.01; Al(s) 1.02 1.57 0.13; Al(s) -1.03 -1.76 0.16; Al(s) 0.27 4.38 0.25"}, "run_times": ["a search for a fragment's poses with the learned potential PET-MAD (98 atoms): 547 s on 16 vCPUs (Intel Xeon).", "relaxations with a learned potential, and not DFT (98 atoms): 15 s on one shared H100.", "rev-vdW-DF2 relaxation of a slab, 6 runs (90 to 98 atoms): 31 to 233 s each on 16 vCPUs (AMD EPYC, Intel Xeon).", "rev-vdW-DF2 single point on a slab, with a search for lower electronic states, 4 runs (90 to 98 atoms): 43 to 650 s each on 16 vCPUs (AMD EPYC, Intel Xeon).", "r²SCAN+rVV10 single point on a slab, with a search for lower electronic states, 2 runs (90 to 98 atoms): 135 to 304 s each on 16 vCPUs (AMD EPYC, Intel Xeon).", "optB88-vdW single point on a slab, with a search for lower electronic states, 2 runs (90 to 98 atoms): 32 to 75 s each on 16 vCPUs (AMD EPYC).", "RPBE single point on a slab, with a search for lower electronic states, 2 runs (90 to 98 atoms): 42 to 47 s each on 16 vCPUs (AMD EPYC, Intel Xeon).", "rev-vdW-DF2 force constants of an adsorbate by finite differences in the DFT code, 2 runs (98 atoms): 337 to 401 s each on 16 vCPUs (AMD EPYC)."]}